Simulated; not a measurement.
{"formula": "MgF2", "space_group": "Pbcn", "property": "point defect", "of": {"defect": "F vacancy"}, "method": {"name": "r²SCAN supercell at one k-point, searched from several starting structures in PBEsol, corrected for its size, and set against HSE06's band edges", "program": "VASP 6.6.1, with our DFT code for the band edges and the permittivity, and pydefect 0.10.1 for the correction", "known_error": "Seven anion vacancies' levels were 0.6 eV from measured ones on average; formation energies were 0.5 eV off for Schottky and Frenkel pairs, nearly all in halides, and a like calculation of neutral oxygen vacancies was 0.8 eV off."}, "notes": ["Charges from +1 to −1 were calculated, in a supercell of 96 atoms whose images lie 10.7 Å apart. There, at one mean-value k-point, away from Γ, VASP relaxed six defect structures with PBEsol, and then, with r²SCAN, the best at each charge that the defect held. A relaxation stops, often at its first step in the second functional, once it is predicted to gain under 4 meV more in the first or 8 meV in the second, and that gain is counted. One that runs out of steps may have up to 50 meV left. The size correction (after Kumagai and Oba) uses a static permittivity of 5.3 to 5.5 by axis.", "The remaining notes are on the crystal's structure and ground state.", "The gap of a halide in r²SCAN is typically 25 to 35% too narrow, by our tests."], "caution": "Some of these results are doubtful; see the notes after them.", "structure": {"cell": {"a": 4.582, "b": 5.554, "c": 5.045}, "sites": [["Mg", "4c", 0, 0.1565, 0.25], ["F", "8d", 0.2297, 0.1151, 0.5822]], "relaxed_in": "r²SCAN", "starting_structure": "a calculated one from the Materials Cloud three-dimensional crystals database, as copied in the data set Massive Atomic Diversity"}, "values": {"host_band_gap_eV": 9.66, "stable_charges": [1, 0, -1], "transition_levels": [{"charges": "+1/0", "above_valence_band_eV": 7.17, "below_conduction_band_eV": 2.49}, {"charges": "0/-1", "above_valence_band_eV": 8.47, "below_conduction_band_eV": 1.2}], "formation_energy_with_fermi_level_at_valence_band_top_eV": {"+1": -5.62, "0": 1.55, "-1": 10.02}, "formation_energy_with_fermi_level_in_mid_gap_eV": -0.79, "growth_for_these_energies": {"favours_the_defect": "most", "chemical_potentials_from_elements_at_0_K_eV": {"F": -5.74}, "in_equilibrium_with": ["elemental Mg"]}, "opposite_growth": {"chemical_potentials_from_elements_at_0_K_eV": {"F": -1.09}, "in_equilibrium_with": ["F₂ gas at 1000 K and 1 bar"], "adds_to_formation_energy_eV": 4.65}, "unpaired_electrons": {"+1": 0, "0": 1, "-1": 0}, "capture_of_a_carrier": {"charge_before": 0, "captures": "hole", "zero_phonon_line_eV": 7.17, "relaxation_energy_eV": 2.09, "mean_phonon_energy_meV": 52, "huang_rhys_factor": 40.3, "classical_barrier_to_nonradiative_capture_eV": 3.08, "emission_peak_if_radiative_eV": 5.08, "emission_width_at_300_K_eV": 0.89}}, "ground_state": {"method": "r²SCAN", "program": "our DFT code", "energy_above_hull_meV_per_atom": 7, "magnetic_order": "none"}, "notes_on_the_results": {"notes": ["Aligned by the mean electrostatic potential, HSE06's valence-band top lies 1.11 eV below r²SCAN's, and its conduction-band bottom 0.31 eV above r²SCAN's, whose gap is 8.25 eV with the supercell's settings. Unless it is said below, a deep level stays put while those edges move, so its depth changes by that edge's shift.", "At a charge of +1, its 3 nearest Mg (at first 1.96 to 2.02 Å away) move about 0.25 Å outwards. At a charge of 0, with one unpaired electron and 48% of the atoms' spin on three Mg, its 3 nearest Mg (at first 1.96 to 2.02 Å away) move by under 0.05 Å on average. At a charge of −1, its 3 nearest Mg (at first 1.96 to 2.02 Å away) move about 0.2 Å inwards.", "At a charge of 0 the defect can capture a hole from the valence-band top, which frees 7.17 eV. The atoms then move, by 3.2 amu^½ Å in mass-weighted distance, and give 2.09 eV to phonons, so the emission peaks at 5.08 eV. Of that relaxation, 0.65 eV is the correction for the cell's size, mostly for the ions' polarisation beyond it. The motion and its forces are only those within the cell. By the forces that set off that motion, the phonons' mean energy is 52 meV, and so the Huang–Rhys factor is 40. That makes the band 0.78 eV wide at half its height in the cold, and 0.89 eV at 300 K. The two states' parabolas cross 3.1 eV up, which is the classical barrier to capture without light. Any error in HSE06's gap passes into these energies. Stiff modes rule the phonons' mean energy, so the Huang–Rhys factor is a lower bound. The hole is taken from its band's edge, though by this method it first traps itself in this crystal, by 1.80 eV, which would lower the zero-phonon line by as much. In our tests in GaN, this method's emission peaks were 0.15 to 0.9 eV too low.", "F₂ is taken as no richer than at 1000 K and 1 bar, and all else is at 0 K. With the Fermi level less than 5.62 eV above the valence-band top its energy is below zero, so it would form until it had pushed the Fermi level back.", "HSE06 often makes so wide a gap too narrow, by a few tenths of an eV or, in the widest, by over 2 eV, so levels may lie further from one edge or both than is given, and one just inside the true gap may be missed. The edges' error also passes into the formation energies of charged states, and of those with a shallow or localised carrier.", "The remaining notes are on the crystal's structure and ground state.", "The crystal lies 7 meV per atom above another structure of this formula, one from the Materials Project in space group P4_2/mnm."]}, "run_times": {"this_property": ["Our DFT code, r²SCAN single point (12 atoms, 72 k-points): 3 s on 4 vCPUs (AMD EPYC 9R05).", "Our DFT code, HSE06 single point with band energies (12 atoms, 54 k-points, bands at 1 k-point): 17 s on 16 vCPUs (AMD EPYC).", "Our DFT code, r²SCAN single point with band energies (12 atoms, 192 k-points, bands at 4 k-points): 9 s on 4 vCPUs (AMD EPYC).", "Our DFT code, r²SCAN DFPT Γ-point phonons, permittivity and Born charges with their ground state (12 atoms, 72 k-points, further k-points of its own for the field's response): 13 s on 16 vCPUs (AMD EPYC).", "pydefect, finite-size charge corrections, 7 runs: 2 to 3 s each on 4 vCPUs (AMD EPYC), summing to 20 s.", "Its runs, timed or not, include those on the perfect crystal, and any on an element, but not those behind its hull of competing phases."]}}